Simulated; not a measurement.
{"formula": "ScFe3Si2", "space_group": "P6/mmm", "property": "plasma frequency and Fermi velocity", "method": {"name": "r²SCAN", "program": "The DFT code and BoltzTraP2 26.3.1", "known_error": "In our tests on 28 metals, its plasma frequencies missed the measured ones by 13% in the median and were mostly too high, most of all in the magnets Fe and FeSn, at 1.7 and 2.6 times the measured."}, "notes": ["BoltzTraP2 interpolated the bands from 1729 irreducible k-points. The sums over the Fermi surface are at 300 K, without spin–orbit coupling. The plasma frequency is Drude's, unscreened. All electrons are taken to have one mean free path λ, which isn't calculated. Correlations that make electrons heavier are left out.", "These are the figures of the magnetic order that is given, and can change much with that order.", "The remaining notes are on the crystal's structure and ground state.", "r²SCAN puts the magnetic metals Cr, Fe and Co too low in energy beside many of their compounds, so one that has been made can seem unstable, most of all where that element is among its competing phases.", "r²SCAN can give a metal moments that are too large, or that the real one lacks, and can choose the wrong order."], "values": {"plasma_frequency_eV": 1.58, "rms_fermi_velocity_1e5_m_per_s": 2.85, "resistivity_times_mean_free_path_1e-16_ohm_m2": 59.0, "lowest_plasma_frequency_eV": 1.41, "highest_plasma_frequency_eV": 1.88, "resistivity_times_mean_free_path_along_best_axis_1e-16_ohm_m2": 48.1, "resistivity_times_mean_free_path_along_worst_axis_1e-16_ohm_m2": 66.6}, "structure": {"cell": {"a": 4.954, "c": 3.79}, "sites": [["Sc", "1a", 0, 0, 0], ["Fe", "3g", 0.5, 0, 0.5], ["Si", "2c", "1/3", "2/3", 0]], "relaxed_in": "r²SCAN", "starting_structure": "a calculated one from the Alexandria database"}, "ground_state": {"method": "r²SCAN", "program": "dft", "energy_above_hull_meV_per_atom": 5, "magnetic_order": "antiferromagnetic"}, "notes_on_the_results": {"notes": ["The plasma frequency is 1.41 eV in the ab plane and 1.88 along c, with a root mean square of 1.58. On their own k-mesh, these sums have 0.16 states per eV and atom at the Fermi level.", "The resistivity times λ is 66.6 × 10⁻¹⁶ Ω m² in the ab plane and 48.1 along c, with a harmonic mean of 59.0."]}, "run_times": {"this_property": ["r²SCAN single point with band energies, 11 runs (12 atoms, 700 k-points, spin-polarised): from 15 s (bands at 56 k-points) to 36 s (bands at 576 k-points) on 16 vCPUs (AMD EPYC), summing to 5.2 min.", "BoltzTraP2, band interpolation and Boltzmann transport, 5 runs (12 atoms, 12 bands): from 4 s (56 irreducible k-points) to 35 s (1,729 irreducible k-points) on 4 vCPUs (AMD EPYC), summing to 59 s.", "Together these used 87 vCPU-minutes."]}}